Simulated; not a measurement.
{"material": "A free film of monoclinic (P2₁/c) ZrO2 with (001) faces, 6 layers of cations thick, at its crystal's own lattice, with 2 × (O replaced by 2 F) on each face of the cell", "series": ["A free film of monoclinic (P2₁/c) ZrO2 with (001) faces, 6 layers of cations thick, at its crystal's own lattice, with both faces ended alike. What changes is the ending.", "A free film of a compound in the phase monoclinic (P2₁/c) with (001) faces, 6 layers of cations thick, at its crystal's own lattice, with 2 × (O replaced by 2 F) on each face of the cell. What changes is the compound.", "A free film of monoclinic (P2₁/c) ZrO2 with (001) faces, 6 layers of cations thick, at its crystal's own lattice, with n × (O replaced by 2 F) on each face of the cell. What changes is the number n.", "A free film of monoclinic (P2₁/c) ZrO2 with (001) faces, at its crystal's own lattice, with 2 × (O replaced by 2 F) on each face of the cell. What changes is the thickness.", "A free film of ZrO2 with faces that come from the fluorite cube's {100}, 6 layers of cations thick, at its crystal's own lattice, with 2 × (O replaced by 2 F) on each face of the cell. What changes is the phase and its face."], "method": "Plane-wave PAW DFT in VASP 6.6.1, with static nuclei and a 600 eV cutoff, on a neutral periodic film of Zr12O20F8 with 14 Å of vacuum and a dipole correction. It was cut from the crystal's r²SCAN+rVV10 structure (indexed on a cell of 5.130, 5.234 and 5.291 Å at 90.0°, 99.1° and 90.0°), with a face of 5.130 × 5.234 Å at 90.0°. Energies are on a 2×2 k-mesh that is shifted off Γ. Levels are on a 2×2 one with Γ, which can miss a band's edge, and so are HSE06's energies, as differences from r²SCAN+rVV10's. One-shot HSE06 is HSE06's energy and levels on r²SCAN+rVV10's orbitals, without self-consistency. There is no vibrational energy, substrate or electrode. The learned potential PET-MAD, with an electrostatic term of ours, relaxed 519 arrangements of a face on 1 cut of the crystal, with the inside held, and then 12 whole films. It also relaxed 5 starts made from the forms that like films take at another thickness or strain, in a smaller cell or in a like compound. With steps from PET-MAD, r²SCAN+rVV10 relaxed 2 structures, and this is the lowest that keeps the phase. The others ended +0.00 eV from it. No larger cell was searched, and no other phase unless this film or a like one fell into it. Every atom was free, with no symmetry. The other functionals' values are single points on that structure and on its crystal's. By our own marks, a film keeps its phase if at most a twentieth of its middle layers' bonds break, as few are new, and as vectors they lie within 0.42 Å of the crystal's on average. A bond that moves by over 1.2 Å counts as broken.", "known_errors": ["We have no measured energy for this sort of ending.", "The crystals' ionisation energies in HSE06, one-shot or self-consistent, against 9 from photoemission on oxides and GaN: 7% off on average (our mark is 10%), and 3 are too large in size; the changes between them are 71% off (mark 50%), and 24 of 27 go the right way. This missed our marks.", "A search with twice the effort, from another seed, found a lower form, by over 0.02 J/m², in 3 of 34 films with an ending or moved ions that keep their phase. The largest gain was 0.09 J/m², or 8% of their mean surface energy.", "The records give the forms so found, but a film with no such start may have missed as much.", "In PBEsol, Quantum ESPRESSO's energies for each area differ from VASP's by 1.1% on average, in 82 of our bare films.", "On average over the 319 of our bare ZrO2 films that had both, one-shot HSE06 differs from self-consistent HSE06 by 0.2% in the energy for each area, +0.05 eV (+0.6%) in the ionisation energy and +0.12 eV (+2.4%) in the gap."], "thickness_at_the_crystal's_density_nm": 1.57, "r²SCAN+rVV10_phase": "Of the 42 bonds that its middle has as cut, it has broken 0, and it has made 0 new. As vectors they lie 0.05 Å from the crystal's. The coordination there is 6.8. So it keeps its phase.", "energies": {"about": "The film's energy over that of its crystal and the gases, for the area of its two faces, so it's their mean. The cell takes up 8 HF and gives off 4 H2O, as free molecules at 0 K.", "surface_energy_J_per_m2": {"r²SCAN+rVV10": -0.972, "r²SCAN": -1.098, "PBEsol": -0.912, "LDA": -1.038, "one-shot HSE06": -0.968, "HSE06": -0.974}, "the_compound's_usual_phase": "monoclinic (P2₁/c)", "the_film's_energy_over_that_phase's_crystal_and_the_gases_meV_per_cation": {"r²SCAN+rVV10": -271.3, "r²SCAN": -306.6, "PBEsol": -254.8, "LDA": -289.9, "one-shot HSE06": -270.5, "HSE06": -271.9}, "coverage": "7.45 × (O replaced by 2 F) per nm²", "energy_of_the_change_from_the_bare_film_eV": {"for": "each (O replaced by 2 F)", "r²SCAN+rVV10": -2.343, "r²SCAN": -2.243, "PBEsol": -2.06, "LDA": -2.411, "one-shot HSE06": -2.048, "HSE06": -2.053, "methods_agree_on_the_sign": "yes"}}, "r²SCAN+rVV10_stress": {"about": "The film's stress beyond its crystal's, as the mean of its two faces. It's positive where a face would shrink, and x is along the cell's first axis.", "surface_stress_N_per_m": {"xx": 0.19, "yy": -0.95, "xy": -1.35}}, "levels_eV": {"the_top's_vacuum_over_the_bottom's": {"r²SCAN+rVV10": 0.0, "r²SCAN": 0.0, "PBEsol": 0.0, "LDA": 0.0, "HSE06": 0.0}, "about_the_edges": "Against the vacuum beside each face. The film's own edges are its last filled and first empty levels, wherever in the film they lie. The crystal's edges are those of the bulk, placed by the mean potential at the middle layers' cations, so they leave out surface states and confinement.", "the_film's_own_edges": {"r²SCAN+rVV10": {"top": {"ionisation_energy": 9.42, "electron_affinity": 5.12}, "bottom": {"ionisation_energy": 9.42, "electron_affinity": 5.12}, "gap": 4.3}, "one-shot HSE06": {"top": {"ionisation_energy": 10.17, "electron_affinity": 4.67}, "bottom": {"ionisation_energy": 10.17, "electron_affinity": 4.68}, "gap": 5.5}, "HSE06": {"top": {"ionisation_energy": 10.27, "electron_affinity": 4.87}, "bottom": {"ionisation_energy": 10.28, "electron_affinity": 4.87}, "gap": 5.41}}, "the_crystal's_edges": {"r²SCAN+rVV10": {"top": {"ionisation_energy": 9.33, "electron_affinity": 5.18}, "bottom": {"ionisation_energy": 9.33, "electron_affinity": 5.18}, "gap": 4.14}, "one-shot HSE06": {"top": {"ionisation_energy": 10.06, "electron_affinity": 4.74}, "bottom": {"ionisation_energy": 10.06, "electron_affinity": 4.75}, "gap": 5.31}, "HSE06": {"top": {"ionisation_energy": 10.17, "electron_affinity": 4.94}, "bottom": {"ionisation_energy": 10.17, "electron_affinity": 4.95}, "gap": 5.22}}, "change_in_the_crystal's_ionisation_energy_from_the_bare_film_as_the_faces'_mean": {"r²SCAN+rVV10": 1.71, "one-shot HSE06": 1.71, "HSE06": 1.84, "methods_agree_on_the_sign": "yes"}}, "r²SCAN+rVV10_structure": {"about": "Coordinations are Hoppe's effective ones, with their weighted bond lengths. An anion's charge is Bader's, with its hydrogens'. A face's anions are those down to 1.2 Å under its outer layer of cations.", "space_group_within_0.05_A": "P-1", "its_cut_leaves_two_like_faces": true, "the_crystal": {"coordination": 6.7, "bond_A": 2.143, "bader_charge_e": 2.67, "anions": ["4 O on 3 cations at 2.10 Å, -1.31 e", "4 O on 4 cations at 2.21 Å, -1.36 e"]}, "layers_of_cations_from_the_top": {"coordination": [6.6, 6.8, 6.8, 6.8, 6.8, 6.6], "bond_A": [2.095, 2.148, 2.145, 2.145, 2.148, 2.094], "bader_charge_e": [2.77, 2.67, 2.67, 2.67, 2.67, 2.77]}, "spacings_between_them_A": [2.619, 2.592, 2.6, 2.592, 2.62], "their_changes_from_the_crystal's_percent": [0.3, -0.8, -0.5, -0.8, 0.3], "each_face's_anions_and_any_foreign_ones_inside": {"top": ["1 F on 1 cation at 1.89 Å, -0.65 e", "3 F on 2 cations at 2.10 Å, -0.75 e", "1 O on 3 cations at 2.11 Å, -1.31 e"], "bottom": ["1 F on 1 cation at 1.89 Å, -0.65 e", "3 F on 2 cations at 2.10 Å, -0.75 e", "1 O on 3 cations at 2.11 Å, -1.31 e"]}, "cell_A": [[5.13, 0.0, 0.0], [0.0, 5.234, 0.0], [0.0, 0.0, 31.1]], "fractional_positions": {"F": "0.7523 0.9201 0.7748; 0.3866 0.2565 0.7469; 0.3007 0.7394 0.7444; 0.9709 0.1269 0.7073; 0.2290 0.8737 0.2925; 0.8995 0.2616 0.2557; 0.8122 0.7444 0.2531; 0.4478 0.0827 0.2252", "Zr": "0.6111 0.9520 0.7189; 0.1857 0.4663 0.6999; 0.6976 0.5388 0.6319; 0.2636 0.0406 0.6185; 0.7774 0.9612 0.5486; 0.3424 0.4606 0.5351; 0.8568 0.5409 0.4650; 0.4219 0.0403 0.4515; 0.9357 0.9608 0.3816; 0.5018 0.4626 0.3682; 0.0137 0.5351 0.3002; 0.5884 0.0495 0.2811", "O": "0.8292 0.6369 0.6968; 0.4902 0.2344 0.6691; 0.3873 0.7534 0.6647; 0.0543 0.3660 0.6360; 0.9117 0.8571 0.6128; 0.5705 0.2612 0.5860; 0.4703 0.7425 0.5810; 0.1268 0.1477 0.5548; 0.9941 0.6495 0.5287; 0.6493 0.2417 0.5028; 0.5499 0.7598 0.4973; 0.2050 0.3519 0.4714; 0.0725 0.8536 0.4453; 0.7290 0.2590 0.4191; 0.6288 0.7403 0.4140; 0.2874 0.1446 0.3873; 0.1453 0.6359 0.3639; 0.8121 0.2481 0.3353; 0.7093 0.7670 0.3309; 0.3701 0.3640 0.3033"}}, "run_times": ["a crystal's r²SCAN+rVV10 relaxation in VASP, with steps from PET-MAD (12 atoms): 274 s on 16 vCPUs (AMD EPYC).", "a search of the faces with the learned potential PET-MAD, 5 runs (36 to 40 atoms): 84 to 200 s each on 16 vCPUs (AMD EPYC, Intel Xeon).", "a film's r²SCAN+rVV10 relaxation in VASP, with steps from PET-MAD, 3 runs (36 to 40 atoms): 556 to 1,781 s each on 16 vCPUs (AMD EPYC).", "relaxations with the learned potential PET-MAD, 3 runs (36 to 40 atoms): 30 to 40 s each on 8 vCPUs (AMD EPYC, Intel Xeon).", "a film's single points in VASP, in r²SCAN+rVV10, r²SCAN, PBEsol and the LDA, with Bader's charges by critic2, 2 runs (36 to 40 atoms): 471 to 576 s each on 16 vCPUs (AMD EPYC, Intel Xeon).", "a film's one-shot HSE06 single point in VASP, after one in r²SCAN+rVV10, 2 runs (36 to 40 atoms): 351 to 486 s each on 16 vCPUs (AMD EPYC).", "a film's HSE06 single point in VASP, after one in r²SCAN+rVV10, 2 runs (36 to 40 atoms): 2,849 to 2,932 s each on 32 vCPUs (AMD EPYC).", "a crystal's single points in VASP, in r²SCAN+rVV10, r²SCAN, PBEsol and the LDA, with Bader's charges by critic2 (12 atoms): 157 s on 8 vCPUs (Intel Xeon).", "a crystal's one-shot HSE06 single point in VASP, after one in r²SCAN+rVV10, 2 runs (12 atoms): 108 to 197 s each on 8 vCPUs (AMD EPYC, Intel Xeon).", "a crystal's HSE06 single point in VASP, after one in r²SCAN+rVV10 (12 atoms): 645 s on 16 vCPUs (Intel Xeon).", "a crystal's single points in VASP, in r²SCAN+rVV10, r²SCAN, PBEsol and the LDA, with Bader's charges by critic2 (12 atoms): 179 s on 16 vCPUs (AMD EPYC).", "a crystal's HSE06 single point in VASP, after one in r²SCAN+rVV10 (12 atoms): 1,148 s on 32 vCPUs (AMD EPYC).", "a molecule's r²SCAN+rVV10 relaxation in VASP, and its single points in the other functionals, 2 runs (2 to 3 atoms): 457 to 496 s each on 16 vCPUs (AMD EPYC)."]}